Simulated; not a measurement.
{"film": "amorphous Ga–Zn oxide (Ga:Zn = 1:1)", "defect": "an oxygen vacancy", "series": "Oxygen vacancies in amorphous Ga–Zn oxide (Ga:Zn = 1:1), from site to site", "method": "Plane-wave PAW DFT in our DFT code, at the one k-point (¼, ¼, ¼) and at the film's own fixed lattice. r²SCAN found the structures, with the middle of a smooth cutoff at 330 eV in the searches and then at 540 eV. HSE06, DD-PBE0 and HISS are single points at those structures, at 510 eV. DD-PBE0 has 1/ε∞ = 0.306 of exact exchange, by the film's calculated ε∞, and HISS is a double range-separated hybrid. An even number of electrons was relaxed without spin, and then tested for a lower magnetic state in r²SCAN, but in the hybrids only at saddles with a narrow gap. \"HSE06, relaxed\" is no single point, but has each structure converged again in HSE06. At each charge DFT relaxed starting structures about the site, and for a full shell that stayed there a learned potential proposed more. The lowest form at the site was taken, which needn't be the lowest in the cell. Where hops were searched, it then settled, step by step, into any lower minimum that it reaches with its electrons kept, either over less than 0.2 eV or, if that minimum is no hop away, by a way no higher than its lowest hop. Values are for the settled form unless they say otherwise. A vacancy lies at that O site of the perfect film which is left over when all O are matched to those by the least movement, so it can move while trapped electrons stay on some of the same metals. An ionised one often settles at another site, and its main level then includes that move. Annealing, which wasn't done, would let an ionised one find lower sites and the glass close up further about it, and so raise its levels. A formation energy has the Fermi level at the conduction edge, counts O from ½O₂ and H from ½H₂ at rest, and has Kumagai and Oba's correction for a charge's images. A level (q/q′) is the Fermi level at which those charges tie. Levels are counted from the same method's conduction edge in the perfect cell, with its atoms at rest, so a negative one is in the gap and a positive one in the band. That edge is at Γ, from a 2×2×2 mesh. Electrons that spread over more than a quarter of the atoms are the band's, and give no value. Atoms' shares and charges, lengths and harmonic wavenumbers are r²SCAN's. A free energy adds the ideal gas and three modes for each atom that comes or goes, and no other change in the film's vibrations or edges. To see whether the glass itself had relaxed, each full shell's form was undone, with any missing O put back in the best of up to 25 holes. A form one hop away wasn't, and may include such a gain. It's the end of one of the lowest few hops, and others may end lower. In, Ga and Zn count as bonded to O within 2.65, 2.35 and 2.5 Å, and to H within 2.45, 2.2 and 2.25. A bond to O is broken or made if it passes that by 0.15 Å on both sides. Coordinates are in Å from the O, the vacant site, the H or the middle of two H.", "film's_making": "The film is modelled by 8 cubic, periodic and stoichiometric cells of 162 atoms, with no surface and no hydrogen of their own. A learned potential cooled each from a melt, at 10 K/ps from 1,900 to 700 K, at no pressure. r²SCAN relaxed the cells to zero pressure, though a cube keeps a shear stress of about 1 GPa, and aged them: it put a vacancy (neutral, and +2) or a proton at each O, or a hydride beside each metal atom, relaxed, undid that and relaxed again, and kept any form that was over 0.04 eV lower with no O–O or metal–metal bond. A wider search can still find lower ones. A sputtered or ALD film isn't made so, and its structure may differ.", "known_errors": "At 34 sites r²SCAN's search was repeated with twice the effort and another seed. Of their 60 forms, 49 kept their energy within 0.05 eV. Seven came out lower, by up to 0.4 eV (about 30% of r²SCAN's gap), and four higher, by up to 0.75. Forms in five compositions were relaxed again in cells eight times as large, in r²SCAN at the lower cutoff and with no new search. Some bare vacancies then gave their electrons to the band, and fell by 0.4 to 1.5 eV (30% of r²SCAN's gap or more), so the small cell can hold forms that a film wouldn't. They were all three neutral ones whose filled level lay within 0.3 eV of the conduction edge, three of 13 from there to 0.7, and seven of nine at +1 within 0.6, but none of 13 deeper forms. With electrons kept at the defect, 39 levels moved by 0.05 eV (root mean square; 4% of that gap), and 81 formation energies by 0.06, but 20 others, in which more than five atoms move over 0.5 Å, by 0.18 (15%). At the same structures, 16 r²SCAN levels differed in VASP by 0.04 eV, and 40 formation energies by 0.07 (root mean squares; 3 and 5% of the gap). From each method's conduction edge, 29 levels lay on average 0.57 eV higher in r²SCAN than in the RPA with G₀W₀'s edge, and 0.40 higher in HSE06 (19 and 14% of G₀W₀'s gap). DD-PBE0's and HISS's differed from the RPA's by 2 and 5% of it (root mean squares), though their gaps are 17% wider. Where the ionised vacancy barely stays at its site, how far it settles depends on the search. ", "lab_check": "We found no measured thermodynamic level or formation energy of this defect in an amorphous film, so those and their trends with composition are unchecked. In crystalline ZnO, each method makes the vacancy deep, with no stable +1 charge, as is observed. Its filled level's depth there was 32% (1.0 eV) less than its absorption peak's energy in HSE06, which misses our bar of 0.8 eV, and 9 to 11% less in DD-PBE0 and HISS. With no bar set, 53 neutral vacancies' filled levels in amorphous InGaZnO₄ were compared with the mean optical depths of states in two sorts of transistor, which were put down to vacancies only by comparison with DFT. On average HSE06's were 17 and 31% too shallow, DD-PBE0's 36 and 13% too deep, and HISS's within 15%. HSE06's gap of amorphous InGaZnO₄ is 21% under measured ones, and DD-PBE0's and HISS's are 8 to 9% over.", "cell": {"atoms": "Ga36 Zn36 O90", "side_Å": 12.53, "film's_density_g/cm³": 5.17}, "site": "cell 2, site 115 (Ga2Zn), an O that was chosen at random, apart from its cell's others", "that_O_in_the_perfect_film": {"its_metals_(and_how_many_O_each_has)": "Ga at 1.86 Å (4 O), Ga at 1.87 Å (4 O), Zn at 1.93 Å (4 O)", "Bader_charge_e": -1.33, "electron's_potential_energy_over_the_mean_at_O_eV": -0.34, "atoms_within_3.5_Å_xyz": "O 0.00 0.00 0.00; Ga 1.56 0.58 0.83; Ga 0.16 0.11 -1.86; Zn -1.25 -1.12 0.95; O 2.59 0.92 -0.58; O 1.06 1.97 1.95; O 2.14 -0.88 1.89; O -1.45 -0.36 -2.61; O 1.32 -1.17 -2.51; O -0.43 -2.84 1.45; O 0.60 1.68 -2.68; O -2.64 -1.86 -0.19; O -1.94 -0.26 2.60; Ga 1.43 -2.62 1.39; Zn -0.62 1.54 2.86"}, "cell's_gap_eV": {"r²SCAN": 1.89, "HSE06": 3.14, "DD-PBE0": 4.41, "HISS": 4.07, "HSE06, relaxed": 3.17}, "calculated_static_permittivity_in_the_correction": 10.8, "charges": [{"charge": "+2", "starting_structures": "27, of which 3 went to another place or bonding", "has_settled_at_another_O_site": {"its_metals_(and_how_many_O_each_has)": "Ga at 1.82 Å (4 O), Ga at 1.88 Å (5 O), Zn at 2.00 Å (5 O)", "Bader_charge_e": -1.3, "electron's_potential_energy_over_the_mean_at_O_eV": 0.69}, "from_the_chosen_site_Å": 4.95, "film's_change": {"furthest_move": "O by 2.60 Å", "move_over_0.5_Å": "4 O and 1 Zn", "bonds_broken": "1 Ga–O and 4 Zn–O", "bonds_made": "3 Ga–O and 3 Zn–O"}, "atoms_within_3.5_Å_xyz": "Ga 1.13 -1.52 -0.20; O -0.64 -1.49 -1.02; Ga -1.33 -0.06 1.55; Zn -0.47 1.93 -0.87; O 0.05 -1.46 1.62; O 2.29 -0.12 0.35; O -1.66 1.56 0.70; O 1.31 1.76 -1.59; O -1.97 1.09 -1.96; O -2.79 -1.00 0.79; Zn -1.31 -0.61 -2.72; Ga -2.07 -2.37 -0.27; O 1.95 -1.69 -1.89; Zn 3.02 1.05 -1.08; Ga 2.71 0.90 1.82; O -0.87 0.41 3.27; Zn -3.30 1.06 -0.46", "formation_energy_eV": {"r²SCAN": 3.26, "HSE06": 3.62, "DD-PBE0": 4.76, "HISS": 4.73, "HSE06, relaxed": 3.64}, "of_which_the_images'_correction_in_r²SCAN_eV": 0.53, "formation_energy_at_the_chosen_site,_before_it_settles_eV": {"r²SCAN": 4.17, "HSE06": 4.47, "DD-PBE0": 5.54, "HISS": 5.42, "HSE06, relaxed": 4.49}}, {"charge": "+1", "starting_structures": "4, of which 1 gave electrons to the conduction band", "trapped_electrons": {"of_the_highest_filled_level": "Zn with 3 O has 31% (and gains 0.40 e), Zn with 4 O has 5% (and gains 0.04 e)", "closest_of_those_metals": "Zn–Zn at 3.14 Å, against 3.33 in the perfect film"}, "film's_change": {"furthest_move": "O by 1.10 Å", "move_over_0.5_Å": "2 O and 1 Zn", "bonds_broken": "2 Zn–O", "bonds_made": "2 Ga–O and 2 Zn–O"}, "trapped_electrons'_Kohn–Sham_level_eV": {"r²SCAN": -0.46, "HSE06": -0.89, "DD-PBE0": -1.91, "HISS": -1.29, "HSE06, relaxed": -1.04}, "formation_energy_eV": {"r²SCAN": 4.37, "HSE06": 4.43, "DD-PBE0": 5.02, "HISS": 5.12, "HSE06, relaxed": 4.45}, "of_which_the_images'_correction_in_r²SCAN_eV": 0.12}, {"charge": "0", "starting_structures": "27", "trapped_electrons": {"of_the_highest_filled_level": "Zn with 3 O has 21% (and gains 0.45 e), Ga with 3 O has 21% (and gains 0.72 e)", "closest_of_those_metals": "Zn–Ga at 2.43 Å, against 3.29 in the perfect film"}, "film's_change": {"furthest_move": "O by 1.06 Å", "move_over_0.5_Å": "1 O, 1 Ga and 1 Zn", "bonds_broken": "1 Zn–O", "bonds_made": "1 Ga–O and 1 Zn–O"}, "atoms_within_3.5_Å_xyz": "Ga 0.88 0.39 0.98; Zn -1.14 -0.96 1.07; O 1.57 0.70 -0.68; Ga 0.43 0.25 -2.08; O -1.30 -0.24 -2.28; O 2.13 -0.87 1.83; O 0.96 2.09 1.86; O -2.57 -1.76 -0.06; O 1.35 -1.24 -2.66; O -0.44 -2.86 1.46; Ga 1.43 -2.61 1.37; Zn -0.67 1.52 2.84; O -2.16 -0.39 2.70", "trapped_electrons'_Kohn–Sham_level_eV": {"r²SCAN": -1.36, "HSE06": -2.13, "DD-PBE0": -3.25, "HISS": -2.76, "HSE06, relaxed": -2.14}, "formation_energy_eV": {"r²SCAN": 3.38, "HSE06": 3.17, "DD-PBE0": 3.25, "HISS": 3.52, "HSE06, relaxed": 3.16}}], "level_(+2/0)_from_the_conduction_edge_eV": {"r²SCAN": 0.06, "HSE06": -0.23, "DD-PBE0": -0.76, "HISS": -0.6, "HSE06, relaxed": -0.24}, "stable_charge_at_the_conduction_edge,_before_any_hop": {"r²SCAN": "+2", "HSE06": "0", "DD-PBE0": "0", "HISS": "0", "HSE06, relaxed": "0"}, "those_methods_agree_on_it": false, "levels_with_every_charge_at_the_chosen_site_eV": {"(+2/0)": {"r²SCAN": -0.39, "HSE06": -0.65, "DD-PBE0": -1.15, "HISS": -0.95, "HSE06, relaxed": -0.66}, "(+2/+1)": {"r²SCAN": 0.2, "HSE06": -0.04, "DD-PBE0": -0.52, "HISS": -0.3, "HSE06, relaxed": -0.05}, "(+1/0)": {"r²SCAN": -0.99, "HSE06": -1.26, "DD-PBE0": -1.77, "HISS": -1.6, "HSE06, relaxed": -1.28}}, "correlation_energy_U_there,_the_second_electron's_level_less_the_first's_eV": {"r²SCAN": -1.19, "HSE06": -1.23, "DD-PBE0": -1.24, "HISS": -1.3, "HSE06, relaxed": -1.24}, "notes": ["At charge +1, in r²SCAN, the highest filled level lies over the conduction edge or within 0.6 eV of it, so in a larger cell the band may take its electrons."], "note_on_the_runs": "A run of rough relaxations has up to four, with the time of all and the steps of the longest.", "run_times": ["rough r²SCAN relaxations of a search, in our DFT code, 34 runs (161 to 162 atoms): 73 to 3,221 s each on 4 vCPUs (AMD EPYC, Intel Xeon).", "relaxations with a learned potential, and not DFT, 2 runs (161 atoms): 5 s each on one shared H100.", "r²SCAN relaxation and single point, in our DFT code, 6 runs (161 to 162 atoms): 164 to 498 s each on 8 vCPUs (AMD EPYC, Intel Xeon).", "single points in HSE06, DD-PBE0, HISS, with the search for lower states, in our DFT code, 5 runs (161 to 162 atoms): 37 to 90 s each on one H100.", "HSE06 relaxation and single point, in our DFT code, 5 runs (161 to 162 atoms): 22 to 39 s each on one H100.", "the molecule O₂ in each method, in our DFT code (2 atoms): 79 s on one H200.", "r²SCAN force constants by finite differences, in our DFT code (162 atoms): 478 s on 8 vCPUs (Intel Xeon).", "single points in r²SCAN, HSE06, DD-PBE0, HISS, with the search for lower states, in our DFT code (162 atoms): 104 s on one H100.", "single points in HSE06, with the search for lower states, in our DFT code (162 atoms): 36 s on one H100."]}